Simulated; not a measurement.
{"formula": "RbCo2CrCl8", "space_group": "R-3", "property": "magnetic ground state among collinear orders", "method": {"name": "r²SCAN+U+rVV10 (U = 2.3 eV on Co and 1 eV on Cr)", "program": "dft", "known_error": "On oxides and halides with a U in our tests, it told rightly whether a magnet has a net moment or is an antiferromagnet in 158 of 184, missed measured ordered moments by 0.3 μB on average, and gave an order to 10 of 11 that really have none. Its competing phases and elements may have used any of our builds. Put on one zero, their energies agreed within 0.13 meV per atom in nine of ten, but about one magnetic run in fifty ended in another state."}, "notes": ["The moments are spins alone, and a site's is that within a sphere whose radius is about 0.4 of its atom's shortest bond.", "A label such as Cl1 counts that element's sites, in the structure's order.", "In our tests on five chlorides and bromides, the gap in r²SCAN with a U was up to 1.5 eV too narrow."], "caution": "Some of these results are doubtful; see the notes after them.", "structure": {"cell": {"a": 6.132, "c": 26.536}, "sites": [["Rb", "3a", 0, 0, 0], ["Co", "6c", 0, 0, 0.242], ["Cr", "3b", 0, 0, 0.5], ["Cl", "6c", 0, 0, 0.325], ["Cl", "18f", 0.024, 0.325, 0.5515]], "relaxed_in": "r²SCAN+U+rVV10 (U = 2.3 eV on Co and 1 eV on Cr)", "starting_structure": "a calculated one from the Alexandria database"}, "values": {"magnetic_order": "ferrimagnetic", "kind_of_order_is_decided_in_this_method": false, "net_moment_μB_per_formula_unit": 3.0, "magnetisation_T": 0.12, "site_moments_μB": {"Co": 2.55, "Cr": -2.72, "Cl1": 0.07, "Cl2": 0.05}, "list_of_orders": [{"order": "the ground state's order (spins opposed in all of the Co–Cr pairs at 4.07 Å and none of the Co–Co pairs at 6.00 Å)", "energy_meV_per_magnetic_atom": -18.8}, {"order": "spins opposed in all of the Co–Cr pairs at 4.07 Å and all of the Co–Co pairs at 6.00 Å", "energy_meV_per_magnetic_atom": -18.4}, {"order": "spins opposed in 2/3 of the Co–Cr pairs at 4.07 Å and 1/3 of the Co–Co pairs at 6.00 Å", "energy_meV_per_magnetic_atom": -12.8}, {"order": "parallel spins", "energy_meV_per_magnetic_atom": 0}]}, "ground_state": {"method": "r²SCAN+U+rVV10", "program": "dft", "energy_above_hull_meV_per_atom": 74}, "notes_on_the_results": {"notes": ["By their coarse meshes of k-points, the list's energies can be several meV off.", "The magnetic order is undecided, since the lowest states are too close to rank with confidence. One of them has opposed spins and no net moment, and the values are for another. Spins are opposed in all of the Co–Cr pairs at 4.07 Å and in none of the Co–Co pairs at 5.34 Å.", "This is the lowest state found from 16 collinear starts. The list's distances and energies, per Co or Cr atom, are from rougher runs with fewer k-points, on the structure relaxed from parallel spins. With the full k-points, and relaxed only where that promised a gain, this state lies 18.8 meV per Co or Cr atom below parallel spins. Relaxing this order promised next to no gain, so its structure is the one to which the parallel start relaxed. The list leaves out further states, from −12.4 up.", "The electrons with a U may settle in several states, and this is the lowest that a search found in this cell."]}}